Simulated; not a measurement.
{"material": "AlN with Lu on 41.7% of the cation sites, stress-free", "wanted": "its permittivity, stiffness and piezoelectric constants", "series": ["AlN with 20 X on cation sites, in a cell of 48 formula units, stress-free: the element X changes", "AlN with n Lu on cation sites, in a cell of 48 formula units, stress-free: the number n changes"], "method": "Plane-wave PAW DFT in our DFT code, at 0 K, in a neutral periodic cell of 48 formula units, Al28Lu20N48, with a smooth cutoff centred at 570 eV (510 in HSE06). Structures were searched with the learned potential PET-MAD, and relaxed on the forces of r²SCAN+rVV10. The cations are in one fixed quasi-random arrangement. The cell's a and c are relaxed, and it keeps its hexagonal shape. Values in r²SCAN, PBEsol, LDA and HSE06 are each relaxed again in that functional, on its own lattice. Gaps are between the last filled and the first empty level on four k-points that include Γ, after a search for lower electronic states. Optical permittivities and Born charges are by perturbation theory, on k-points that our DFT code refines. The ions' harmonic response, the stiffness and the Berry phases are by finite differences on the k-point (¼, ¼, ¼), and in HSE06 on those four points.", "definitions": "Permittivities are relative and at fixed strain, stiffnesses are at fixed field, and piezoelectric constants are the proper ones. All are those of one domain, with no part from moving walls, hopping defects or a change of phase. Axis 3 is c, from a cation to the anion that it bonds along c, and the tensors are averaged about it. d33f = e33/C33 and e31f = e31 − e33·C13/C33 are a clamped film's, kt² = e33²/(e33² + ε₀·ε33·C33), and the sound speed is the longitudinal one at open circuit. The effective polar frequency is that at which one vibration with all the Born charges' strength would give the ions' part of the permittivity. The shifts are means along axis 3, for a field or a strain along it, and linearity is tested only there. Coordinations are Hoppe's effective ones.", "known_errors": ["Mean errors of r²SCAN+rVV10 against measurements at room temperature, with marks that were set beforehand: undoped wurtzites' stiffness, 5% on 15 values (mark 10%); undoped wurtzites' piezoelectric constants, 17% on 6 values (mark 20%); undoped wurtzites' static permittivity, 8% on 5 values (mark 15%); AlScN's stiffness, 5% on 14 values (mark 10%) and 8% on 6 changes with doping (mark 50%); AlScN's piezoelectric constants e, 10% on 11 values (mark 20%) and 22% on 2 changes with doping (mark 50%); AlScN's piezoelectric constants d, 13% on 7 values (mark 30%); d33 in wurtzite alloys other than AlScN, 57% on 4 values (mark 30%), which misses; their gain in d33, 37% on 6 changes with doping (mark 50%); AlN alloys' coupling, 36% on 7 values (mark 30%) and 65% on 2 changes with doping (mark 50%), which misses; AlN alloys' sound speed, 6% on 5 values (mark 7%) and 20% on 3 changes with doping (mark 50%); AlN alloys' static permittivity, 19% on 8 values (mark 20%); wurtzites' optical permittivity, 12% on 11 values (mark 10%) and 37% on 5 changes with doping (mark 50%), which misses.", "For AlN and its alloys alone, the sizes were off by these amounts: static permittivity −35 to +15% (9 values); constants e −13 to +24% (14 values); constants d −22 to +28% (9 values); coupling −4 to +94% (7 values); stiffness −16 to +14% (19 values); optical permittivity −6 to −3% (3 values).", "Most alloys' measured values are films' or resonators', and laboratories differ by up to about half, so that error may not all be the method's. Strained films, GaN's piezoelectric constants and hosts other than AlN, GaN and ZnO weren't checked against measurements.", "Against denser k-meshes, in three alloys, the semilocal permittivities, stiffnesses and e33 moved by 0.2% at most, and the shears' e by under 2%.", "In 8 polar cells VASP, along our DFT code's patterns of shifts, differed on average by 12.6% in the ions' part of ε33, 1.2% in e33 and 0.3% in C33.", "In 12 nitride alloys, the standard deviation between two or three quasi-random arrangements was 0 to 8% in e33, 1 to 12% in d33f and 0 to 5% in ε33."], "phases": {"wurtzite": {"static_permittivity_33": {"r²SCAN+rVV10": 12.52, "r²SCAN": 12.5, "PBEsol": 13.3, "LDA": 13.07, "HSE06": 12.56}, "static_permittivity_11": {"r²SCAN+rVV10": 9.59, "r²SCAN": 9.63, "PBEsol": 10.12, "LDA": 9.93, "HSE06": 9.52}, "optical_permittivity_33": {"r²SCAN+rVV10": 5.37, "r²SCAN": 5.33, "PBEsol": 5.91, "LDA": 5.86, "HSE06": 5.08}, "optical_permittivity_11": {"r²SCAN+rVV10": 5.18, "r²SCAN": 5.15, "PBEsol": 5.66, "LDA": 5.63, "HSE06": 4.9}, "e33_C_per_m2": {"r²SCAN+rVV10": 2.3, "r²SCAN": 2.21, "PBEsol": 2.38, "LDA": 2.49, "HSE06": 2.3}, "e31_C_per_m2": {"r²SCAN+rVV10": -0.73, "r²SCAN": -0.7, "PBEsol": -0.73, "LDA": -0.76, "HSE06": -0.72}, "e15_C_per_m2": {"r²SCAN+rVV10": -0.29, "r²SCAN": -0.27, "PBEsol": -0.29, "LDA": -0.3, "HSE06": -0.28}, "d33_pm_per_V": {"r²SCAN+rVV10": 24.6, "r²SCAN": 22.6, "PBEsol": 29.6, "LDA": 31.1, "HSE06": 24.8}, "d31_pm_per_V": {"r²SCAN+rVV10": -9.9, "r²SCAN": -9.1, "PBEsol": -11.7, "LDA": -12.2, "HSE06": -9.9}, "d15_pm_per_V": {"r²SCAN+rVV10": -3.4, "r²SCAN": -3.2, "PBEsol": -3.6, "LDA": -3.5, "HSE06": -3.3}, "d33f_pm_per_V": {"r²SCAN+rVV10": 11.64, "r²SCAN": 11.08, "PBEsol": 13.2, "LDA": 13.33, "HSE06": 11.84}, "e31f_C_per_m2": {"r²SCAN+rVV10": -2.24, "r²SCAN": -2.1, "PBEsol": -2.4, "LDA": -2.56, "HSE06": -2.23}, "thickness_coupling_kt2_percent": {"r²SCAN+rVV10": 19.5, "r²SCAN": 18.1, "PBEsol": 21.1, "LDA": 22.3, "HSE06": 19.7}, "C33_GPa": {"r²SCAN+rVV10": 198, "r²SCAN": 200, "PBEsol": 180, "LDA": 187, "HSE06": 194}, "C11_GPa": {"r²SCAN+rVV10": 263, "r²SCAN": 262, "PBEsol": 251, "LDA": 265, "HSE06": 259}, "C12_GPa": {"r²SCAN+rVV10": 135, "r²SCAN": 131, "PBEsol": 132, "LDA": 141, "HSE06": 131}, "C13_GPa": {"r²SCAN+rVV10": 130, "r²SCAN": 127, "PBEsol": 127, "LDA": 135, "HSE06": 127}, "C44_GPa": {"r²SCAN+rVV10": 84, "r²SCAN": 84, "PBEsol": 80, "LDA": 84, "HSE06": 85}, "sound_speed_along_c_km_per_s": {"r²SCAN+rVV10": 6.03, "r²SCAN": 6.02, "PBEsol": 5.82, "LDA": 5.88, "HSE06": 6.01}, "gap_eV": {"r²SCAN+rVV10": 3.31, "r²SCAN": 3.33, "PBEsol": 2.8, "LDA": 2.97, "HSE06": 3.97}, "lattice_constants_A": {"r²SCAN+rVV10": [3.367, 5.138], "r²SCAN": [3.371, 5.157], "PBEsol": [3.372, 5.124], "LDA": [3.345, 5.071], "HSE06": [3.38, 5.149]}, "what_explains_them_in_r²SCAN+rVV10": {"c_over_a": 1.526, "mean_u": 0.3953, "least_and_most_buckling_of_a_column_A": [0.3, 0.71], "volume_per_cation_site_A3": 25.22, "density_g_per_cm3": 6.759, "by_element": {"Al": {"coordination": 3.9, "bond_A": 1.924, "bader_charge_e": 2.48, "born_charge_11_33_e": [2.66, 2.78], "shift_against_N_pm_per_MV_per_cm": 0.28, "shift_against_N_pm_per_percent_of_strain": 0.96}, "Lu": {"coordination": 4.0, "bond_A": 2.168, "bader_charge_e": 1.92, "born_charge_11_33_e": [2.84, 3.11], "shift_against_N_pm_per_MV_per_cm": 0.41, "shift_against_N_pm_per_percent_of_strain": 2.2}, "N": {"coordination": 3.6, "bond_A": 1.987, "bader_charge_e": -2.25, "born_charge_11_33_e": [-2.73, -2.92]}}, "largest_shear_stress_that_the_held_shape_leaves_GPa": 1.1, "effective_polar_frequency_11_33_per_cm": [560, 467], "ions'_part_of_the_permittivity_33": {"linear": 7.15, "between fields of ±1 MV/cm": 7.14}, "with_the_ions_clamped": {"e33_C_per_m2": -0.48, "C33_GPa": 346}, "ions'_part_of_e33_C_per_m2": {"linear": 2.78, "between strains of ±0.5%": 2.79}}}}, "changes": {"from": "AlN, stress-free", "the wurtzite phase's static permittivity along c": {"r²SCAN+rVV10": 3.37, "r²SCAN": 3.33, "PBEsol": 3.51, "LDA": 3.54, "HSE06": 3.41, "methods_agree_on_the_sign": "yes"}, "the wurtzite phase's e33, in C/m²": {"r²SCAN+rVV10": 0.79, "r²SCAN": 0.75, "PBEsol": 0.79, "LDA": 0.85, "HSE06": 0.77, "methods_agree_on_the_sign": "yes"}, "the wurtzite phase's d33 with its plane clamped, in pm/V": {"r²SCAN+rVV10": 7.72, "r²SCAN": 7.27, "PBEsol": 8.72, "LDA": 8.9, "HSE06": 7.82, "methods_agree_on_the_sign": "yes"}, "the wurtzite phase's thickness coupling kt², in %": {"r²SCAN+rVV10": 12.7, "r²SCAN": 11.7, "PBEsol": 13.5, "LDA": 14.4, "HSE06": 12.6, "methods_agree_on_the_sign": "yes"}, "the wurtzite phase's C33, in GPa": {"r²SCAN+rVV10": -186, "r²SCAN": -184, "PBEsol": -174, "LDA": -184, "HSE06": -187, "methods_agree_on_the_sign": "yes"}}, "r²SCAN+rVV10_structure_of_the_wurtzite_phase": {"cell_A": [[10.101, 0.0, 0.0], [0.0, 11.663, 0.0], [0.0, 0.0, 10.275]], "fractional_positions": {"Al": "0.9988 0.0062 0.9916; 0.1650 0.2398 0.9942; 0.9909 0.0086 0.5081; 0.1461 0.2542 0.5098; 0.9935 0.1683 0.7533; 0.1544 0.4094 0.7525; 0.9923 0.6704 0.2645; 0.1524 0.9224 0.2578; 0.9880 0.4943 0.5162; 0.9920 0.6693 0.7439; 0.1573 0.9212 0.7501; 0.3338 0.1739 0.2628; 0.5059 0.4086 0.2653; 0.5155 0.2486 0.5048; 0.5035 0.7519 0.9994; 0.5164 0.9223 0.2559; 0.5071 0.9111 0.7509; 0.8347 0.2507 0.9880; 0.6801 0.0014 0.5105; 0.8357 0.2501 0.5180; 0.6778 0.1636 0.7458; 0.8311 0.4152 0.7493; 0.6616 0.4944 0.9966; 0.8407 0.9108 0.2590; 0.6840 0.4991 0.5101; 0.8328 0.7447 0.5078; 0.6752 0.6669 0.7566; 0.8424 0.9190 0.7419", "Lu": "0.0030 0.1569 0.2450; 0.1572 0.4095 0.2449; 0.9912 0.4957 0.9810; 0.1512 0.7622 0.0065; 0.1485 0.7600 0.4917; 0.3341 0.9983 0.0069; 0.5036 0.2513 0.9995; 0.3358 0.0050 0.4784; 0.3276 0.1621 0.7312; 0.5099 0.4171 0.7324; 0.3345 0.4950 0.0014; 0.3353 0.6748 0.2463; 0.3273 0.4887 0.4907; 0.5191 0.7550 0.5015; 0.3284 0.6751 0.7492; 0.6779 0.9975 0.9864; 0.6727 0.1617 0.2571; 0.8307 0.4183 0.2539; 0.8326 0.7555 0.9920; 0.6703 0.6639 0.2393", "N": "0.9964 0.9821 0.1789; 0.1832 0.2335 0.1803; 0.9898 0.1682 0.4588; 0.1338 0.4079 0.4533; 0.9994 0.0075 0.6920; 0.1406 0.2554 0.6924; 0.9985 0.1677 0.9436; 0.1635 0.3941 0.9406; 0.9961 0.5236 0.1900; 0.1476 0.7618 0.2276; 0.9785 0.6511 0.4520; 0.1396 0.9401 0.4360; 0.9955 0.4996 0.7067; 0.1420 0.7627 0.7048; 0.9969 0.6673 0.9231; 0.1524 0.9343 0.9331; 0.3380 0.0035 0.2302; 0.4898 0.2514 0.2152; 0.3289 0.1950 0.4571; 0.5292 0.4091 0.4578; 0.3347 0.9739 0.6963; 0.5205 0.2359 0.6890; 0.3233 0.1700 0.9386; 0.5111 0.4226 0.9372; 0.3475 0.4884 0.2262; 0.5055 0.7733 0.1882; 0.3345 0.6725 0.4609; 0.5305 0.9311 0.4378; 0.3111 0.4913 0.7058; 0.5239 0.7523 0.7078; 0.3387 0.6785 0.9693; 0.5042 0.9020 0.9331; 0.6810 0.9842 0.1988; 0.8380 0.2510 0.1724; 0.6793 0.1643 0.4673; 0.8340 0.4088 0.4683; 0.6740 0.9975 0.6997; 0.8350 0.2505 0.7023; 0.6829 0.1724 0.9315; 0.8107 0.4075 0.9352; 0.6473 0.4852 0.1821; 0.8501 0.7576 0.2038; 0.6879 0.6529 0.4485; 0.8379 0.9148 0.4525; 0.6906 0.5135 0.6930; 0.8321 0.7533 0.6975; 0.6537 0.6558 0.9489; 0.8570 0.9259 0.9219"}}, "run_times": ["one phase's search with PET-MAD, and its r²SCAN+rVV10 relaxations in our DFT code, 2 runs (96 atoms): 224 to 321 s each on 4 vCPUs (AMD EPYC).", "r²SCAN+rVV10 relaxations and responses to fields and strains, for 1 phase, in our DFT code (96 atoms): 2,591 s on 8 vCPUs (AMD EPYC).", "the phases relaxed again in r²SCAN, in our DFT code, with steps from PET-MAD (96 atoms): 85 s on 4 vCPUs (AMD EPYC).", "r²SCAN relaxations and responses to fields and strains, for 1 phase, in our DFT code (96 atoms): 1,148 s on 8 vCPUs (AMD EPYC).", "the phases relaxed again in PBEsol, in our DFT code, with steps from PET-MAD (96 atoms): 84 s on 4 vCPUs (AMD EPYC).", "PBEsol relaxations and responses to fields and strains, for 1 phase, in our DFT code (96 atoms): 755 s on 8 vCPUs (AMD EPYC).", "the phases relaxed again in LDA, in our DFT code, with steps from PET-MAD (96 atoms): 66 s on 4 vCPUs (AMD EPYC).", "LDA relaxations and responses to fields and strains, for 1 phase, in our DFT code (96 atoms): 740 s on 8 vCPUs (AMD EPYC).", "HSE06 relaxations and responses to fields and strains, for 1 phase, in our DFT code (96 atoms): 223 s on one H200."]}